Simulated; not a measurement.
{"series": "Ions by the loss of Cl from MClBr2, in the gas", "what_changes": "the central atom, M", "about": "These values are gathered from the members' own records, and the series may have further members that aren't given here. A pair of members is compared in the methods that have both. The methods disagree on it if two put it in opposite orders, each by more than any stated margin, and it's otherwise too close to tell if one is within that margin. Signs are counted likewise. A percentage is null where the mean size is within the margin. Agreement between methods doesn't show that they're right.", "quantities": [{"quantity": "the threshold at 0 K of dissociative attachment, with the electron on what is lost, in eV", "methods_and_checks": ["A threshold is the least energy that an electron has to bring for the parts at rest, with no barrier or resonance calculated, and a negative one means that the step gives out energy. Single points in PySCF, in a triple-zeta basis with diffuse functions (quadruple zeta for CCSD(T)), on ωB97X-D3(BJ) structures, with a shared spin–orbit shift and, unless the value is vertical, zero-point energy. A member may never have been made. Each ion has the lowest form that any start reached. Other isomers weren't searched for, and may lie lower. Thresholds of attachment aren't checked against measurements."], "members": [{"member": "e⁻ + TiClBr2 → TiBr2 + Cl⁻", "ωB97M-V": 0.72, "PBE0-D3(BJ)": 0.89, "r²SCAN-D4": 1.08, "B2GP-PLYP-D3(BJ)": 0.93, "CCSD(T)": 0.98}, {"member": "e⁻ + ZrClBr2 → ZrBr2 + Cl⁻", "ωB97M-V": 1.65, "PBE0-D3(BJ)": 1.67, "r²SCAN-D4": 1.69, "B2GP-PLYP-D3(BJ)": 1.75, "CCSD(T)": 1.73}, {"member": "e⁻ + HfClBr2 → HfBr2 + Cl⁻", "note": "In ωB97M-V, HfBr2 is a mixture of spins (⟨S²⟩ is 0.19, against 0.00 for a pure singlet), and no energy is corrected for that.", "ωB97M-V": 1.46, "PBE0-D3(BJ)": 1.71, "r²SCAN-D4": 1.83, "B2GP-PLYP-D3(BJ)": 1.69, "CCSD(T)": 1.58}, {"member": "e⁻ + TaClBr2 → TaBr2 + Cl⁻", "note": "The methods disagree on the spin of TaClBr2: the singlet is lower in ωB97M-V, by up to 0.02 eV. The relaxed TaClBr2 is taken as the triplet in every method. The doublet of TaBr2 lies too close to its quartet to be sure of its spin.", "ωB97M-V": 1.22, "PBE0-D3(BJ)": 1.21, "r²SCAN-D4": 1.25, "B2GP-PLYP-D3(BJ)": 1.26, "CCSD(T)": 1.15}, {"member": "e⁻ + MoClBr2 → MoBr2 + Cl⁻", "ωB97M-V": 0.3, "PBE0-D3(BJ)": 0.4, "r²SCAN-D4": 0.45, "B2GP-PLYP-D3(BJ)": 0.47, "CCSD(T)": 0.37}, {"member": "e⁻ + WClBr2 → WBr2 + Cl⁻", "ωB97M-V": 0.85, "PBE0-D3(BJ)": 0.9, "r²SCAN-D4": 0.93, "B2GP-PLYP-D3(BJ)": 0.99, "CCSD(T)": 0.83}, {"member": "e⁻ + RuClBr2 → RuBr2 + Cl⁻", "ωB97M-V": -1.2, "PBE0-D3(BJ)": -0.97, "r²SCAN-D4": -0.68, "B2GP-PLYP-D3(BJ)": -0.93, "CCSD(T)": -1.06}, {"member": "e⁻ + CoClBr2 → CoBr2 + Cl⁻", "ωB97M-V": -1.94, "PBE0-D3(BJ)": -1.52, "r²SCAN-D4": -0.97, "B2GP-PLYP-D3(BJ)": -1.73, "CCSD(T)": -1.63}, {"member": "e⁻ + RhClBr2 → RhBr2 + Cl⁻", "note": "The methods disagree on the spin of RhClBr2: the triplet is lower in PBE0-D3(BJ) and r²SCAN-D4, by up to 0.22 eV. The relaxed RhClBr2 is taken as the singlet in every method. The methods disagree on the spin of RhClBr2: the quintet is lower in r²SCAN-D4, by up to 0.05 eV. The relaxed RhClBr2 is taken as the singlet in every method.", "ωB97M-V": -1.49, "PBE0-D3(BJ)": -1.38, "r²SCAN-D4": -1.15, "B2GP-PLYP-D3(BJ)": -1.01, "CCSD(T)": -1.25}, {"member": "e⁻ + IrClBr2 → IrBr2 + Cl⁻", "ωB97M-V": -1.17, "PBE0-D3(BJ)": -0.88, "r²SCAN-D4": -0.77, "B2GP-PLYP-D3(BJ)": -0.89, "CCSD(T)": -1.03}, {"member": "e⁻ + BClBr2 → BBr2 + Cl⁻", "ωB97M-V": 1.54, "PBE0-D3(BJ)": 1.45, "r²SCAN-D4": 1.32, "B2GP-PLYP-D3(BJ)": 1.46, "CCSD(T)": 1.46}, {"member": "e⁻ + AlClBr2 → AlBr2 + Cl⁻", "ωB97M-V": 1.35, "PBE0-D3(BJ)": 1.22, "r²SCAN-D4": 1.22, "B2GP-PLYP-D3(BJ)": 1.31, "CCSD(T)": 1.38}, {"member": "e⁻ + GaClBr2 → GaBr2 + Cl⁻", "ωB97M-V": 0.45, "PBE0-D3(BJ)": 0.46, "r²SCAN-D4": 0.43, "B2GP-PLYP-D3(BJ)": 0.51, "CCSD(T)": 0.56}, {"member": "e⁻ + InClBr2 → InBr2 + Cl⁻", "ωB97M-V": 0.08, "PBE0-D3(BJ)": 0.04, "r²SCAN-D4": 0.0, "B2GP-PLYP-D3(BJ)": 0.05, "CCSD(T)": 0.12}, {"member": "e⁻ + CClBr2 → CBr2 + Cl⁻", "ωB97M-V": -0.62, "PBE0-D3(BJ)": -0.35, "r²SCAN-D4": -0.46, "B2GP-PLYP-D3(BJ)": -0.53, "CCSD(T)": -0.67}, {"member": "e⁻ + SiClBr2 → SiBr2 + Cl⁻", "ωB97M-V": -0.83, "PBE0-D3(BJ)": -0.51, "r²SCAN-D4": -0.43, "B2GP-PLYP-D3(BJ)": -0.65, "CCSD(T)": -0.72}, {"member": "e⁻ + GeClBr2 → GeBr2 + Cl⁻", "ωB97M-V": -1.58, "PBE0-D3(BJ)": -1.39, "r²SCAN-D4": -1.36, "B2GP-PLYP-D3(BJ)": -1.5, "CCSD(T)": -1.54}, {"member": "e⁻ + SnClBr2 → SnBr2 + Cl⁻", "ωB97M-V": -1.63, "PBE0-D3(BJ)": -1.51, "r²SCAN-D4": -1.46, "B2GP-PLYP-D3(BJ)": -1.67, "CCSD(T)": -1.65}, {"member": "e⁻ + NClBr2 → NBr2 + Cl⁻", "ωB97M-V": -1.95, "PBE0-D3(BJ)": -2.01, "r²SCAN-D4": -2.13, "B2GP-PLYP-D3(BJ)": -1.96, "CCSD(T)": -1.94}, {"member": "e⁻ + PClBr2 → PBr2 + Cl⁻", "ωB97M-V": -0.32, "PBE0-D3(BJ)": -0.34, "r²SCAN-D4": -0.4, "B2GP-PLYP-D3(BJ)": -0.38, "CCSD(T)": -0.37}, {"member": "e⁻ + AsClBr2 → AsBr2 + Cl⁻", "ωB97M-V": -0.5, "PBE0-D3(BJ)": -0.42, "r²SCAN-D4": -0.46, "B2GP-PLYP-D3(BJ)": -0.46, "CCSD(T)": -0.47}, {"member": "e⁻ + SbClBr2 → SbBr2 + Cl⁻", "ωB97M-V": -0.32, "PBE0-D3(BJ)": -0.23, "r²SCAN-D4": -0.26, "B2GP-PLYP-D3(BJ)": -0.26, "CCSD(T)": -0.25}], "agreement": {"margin": 0.05, "all methods": {"on_each_member's_sign": {"agree": 21, "disagree": 0, "too_close_to_tell": 1}, "on_each_pair's_order": {"agree": 213, "disagree": 8, "too_close_to_tell": 10}}, "PBE0-D3(BJ) against ωB97M-V": {"on_each_member's_sign": {"agree": 21, "disagree": 0, "too_close_to_tell": 1}, "on_each_pair's_order": {"agree": 219, "disagree": 2, "too_close_to_tell": 10}, "mean_difference": 0.108, "mean_absolute_difference_as_percent_of_the_mean_size": 13.2, "mean_absolute_difference_in_changes_between_members_as_percent_of_their_mean_size": 11.9}, "r²SCAN-D4 against ωB97M-V": {"on_each_member's_sign": {"agree": 21, "disagree": 0, "too_close_to_tell": 1}, "on_each_pair's_order": {"agree": 215, "disagree": 6, "too_close_to_tell": 10}, "mean_difference": 0.164, "mean_absolute_difference_as_percent_of_the_mean_size": 21.7, "mean_absolute_difference_in_changes_between_members_as_percent_of_their_mean_size": 21.2}, "B2GP-PLYP-D3(BJ) against ωB97M-V": {"on_each_member's_sign": {"agree": 21, "disagree": 0, "too_close_to_tell": 1}, "on_each_pair's_order": {"agree": 224, "disagree": 1, "too_close_to_tell": 6}, "mean_difference": 0.108, "mean_absolute_difference_as_percent_of_the_mean_size": 12.5, "mean_absolute_difference_in_changes_between_members_as_percent_of_their_mean_size": 10.9}, "CCSD(T) against ωB97M-V": {"on_each_member's_sign": {"agree": 22, "disagree": 0}, "on_each_pair's_order": {"agree": 223, "disagree": 2, "too_close_to_tell": 6}, "mean_difference": 0.0686, "mean_absolute_difference_as_percent_of_the_mean_size": 9.0, "mean_absolute_difference_in_changes_between_members_as_percent_of_their_mean_size": 8.4}}}, {"quantity": "the threshold at 0 K of dissociative ionisation, in eV", "methods_and_checks": ["A threshold is the least energy that an electron has to bring for the parts at rest, with no barrier or resonance calculated, and a negative one means that the step gives out energy. Single points in PySCF, in a triple-zeta basis with diffuse functions (quadruple zeta for CCSD(T)), on ωB97X-D3(BJ) structures, with a shared spin–orbit shift and, unless the value is vertical, zero-point energy. A member may never have been made. Each ion has the lowest form that any start reached. Other isomers weren't searched for, and may lie lower. The check that follows covers only the members that are marked as within it. On 16 measured thresholds of dissociative ionisation (of halomethanes, three hydrides and three carbonyls), ωB97M-V is off by a mean of 0.25 eV (2.1%), which passes the limit of 3% that was set beforehand, as do its trends."], "members": [{"member": "e⁻ + TiClBr2 → TiBr2⁺ + Cl + 2 e⁻", "ωB97M-V": 12.42, "PBE0-D3(BJ)": 12.38, "r²SCAN-D4": 12.46, "B2GP-PLYP-D3(BJ)": 12.4, "CCSD(T)": 12.5}, {"member": "e⁻ + ZrClBr2 → ZrBr2⁺ + Cl + 2 e⁻", "ωB97M-V": 12.38, "PBE0-D3(BJ)": 12.31, "r²SCAN-D4": 12.36, "B2GP-PLYP-D3(BJ)": 12.38, "CCSD(T)": 12.43}, {"member": "e⁻ + HfClBr2 → HfBr2⁺ + Cl + 2 e⁻", "ωB97M-V": 12.62, "PBE0-D3(BJ)": 12.52, "r²SCAN-D4": 12.64, "B2GP-PLYP-D3(BJ)": 12.53, "CCSD(T)": 12.61}, {"member": "e⁻ + TaClBr2 → TaBr2⁺ + Cl + 2 e⁻", "note": "The methods disagree on the spin of TaClBr2: the singlet is lower in ωB97M-V, by up to 0.02 eV. The relaxed TaClBr2 is taken as the triplet in every method.", "ωB97M-V": 12.39, "PBE0-D3(BJ)": 12.31, "r²SCAN-D4": 12.34, "B2GP-PLYP-D3(BJ)": 12.27, "CCSD(T)": 12.33}, {"member": "e⁻ + MoClBr2 → MoBr2⁺ + Cl + 2 e⁻", "ωB97M-V": 12.43, "PBE0-D3(BJ)": 12.34, "r²SCAN-D4": 12.32, "B2GP-PLYP-D3(BJ)": 12.3, "CCSD(T)": 12.32}, {"member": "e⁻ + WClBr2 → WBr2⁺ + Cl + 2 e⁻", "ωB97M-V": 12.37, "PBE0-D3(BJ)": 12.28, "r²SCAN-D4": 12.26, "B2GP-PLYP-D3(BJ)": 12.25, "CCSD(T)": 12.19}, {"member": "e⁻ + RuClBr2 → RuBr2⁺ + Cl + 2 e⁻", "note": "The methods disagree on the spin of RuBr2⁺: the sextet is lower in r²SCAN-D4, by up to 0.02 eV. The relaxed RuBr2⁺ is taken as the quartet in every method.", "ωB97M-V": 11.8, "PBE0-D3(BJ)": 11.8, "r²SCAN-D4": 11.92, "B2GP-PLYP-D3(BJ)": 11.78, "CCSD(T)": 11.81}, {"member": "e⁻ + CoClBr2 → CoBr2⁺ + Cl + 2 e⁻", "note": "The triplet of CoBr2⁺ lies too close to its quintet to be sure of its spin.", "ωB97M-V": 12.1, "PBE0-D3(BJ)": 11.96, "r²SCAN-D4": 12.13, "B2GP-PLYP-D3(BJ)": 11.83, "CCSD(T)": 12.07}, {"member": "e⁻ + RhClBr2 → RhBr2⁺ + Cl + 2 e⁻", "note": "The methods disagree on the spin of RhClBr2: the triplet is lower in PBE0-D3(BJ) and r²SCAN-D4, by up to 0.22 eV. The relaxed RhClBr2 is taken as the singlet in every method. The methods disagree on the spin of RhClBr2: the quintet is lower in r²SCAN-D4, by up to 0.05 eV. The relaxed RhClBr2 is taken as the singlet in every method. Its own record has more doubts.", "ωB97M-V": 11.78, "PBE0-D3(BJ)": 11.68, "r²SCAN-D4": 11.78, "B2GP-PLYP-D3(BJ)": 12.0, "CCSD(T)": 11.76}, {"member": "e⁻ + IrClBr2 → IrBr2⁺ + Cl + 2 e⁻", "note": "The triplet of IrBr2⁺ lies too close to its quintet to be sure of its spin.", "ωB97M-V": 12.17, "PBE0-D3(BJ)": 12.08, "r²SCAN-D4": 12.18, "B2GP-PLYP-D3(BJ)": 12.12, "CCSD(T)": 12.15}, {"member": "e⁻ + BClBr2 → BBr2⁺ + Cl + 2 e⁻", "ωB97M-V": 12.14, "PBE0-D3(BJ)": 12.18, "r²SCAN-D4": 12.14, "B2GP-PLYP-D3(BJ)": 12.03, "CCSD(T)": 12.11}, {"member": "e⁻ + AlClBr2 → AlBr2⁺ + Cl + 2 e⁻", "ωB97M-V": 12.43, "PBE0-D3(BJ)": 12.4, "r²SCAN-D4": 12.47, "B2GP-PLYP-D3(BJ)": 12.34, "CCSD(T)": 12.45}, {"member": "e⁻ + GaClBr2 → GaBr2⁺ + Cl + 2 e⁻", "ωB97M-V": 11.86, "PBE0-D3(BJ)": 11.84, "r²SCAN-D4": 11.94, "B2GP-PLYP-D3(BJ)": 11.8, "CCSD(T)": 11.88}, {"member": "e⁻ + InClBr2 → InBr2⁺ + Cl + 2 e⁻", "ωB97M-V": 11.46, "PBE0-D3(BJ)": 11.39, "r²SCAN-D4": 11.5, "B2GP-PLYP-D3(BJ)": 11.36, "CCSD(T)": 11.45}, {"member": "e⁻ + CClBr2 → CBr2⁺ + Cl + 2 e⁻", "ωB97M-V": 11.77, "PBE0-D3(BJ)": 11.8, "r²SCAN-D4": 11.69, "B2GP-PLYP-D3(BJ)": 11.63, "CCSD(T)": 11.69}, {"member": "e⁻ + SiClBr2 → SiBr2⁺ + Cl + 2 e⁻", "ωB97M-V": 12.03, "PBE0-D3(BJ)": 12.11, "r²SCAN-D4": 12.13, "B2GP-PLYP-D3(BJ)": 12.0, "CCSD(T)": 12.06}, {"member": "e⁻ + GeClBr2 → GeBr2⁺ + Cl + 2 e⁻", "ωB97M-V": 11.64, "PBE0-D3(BJ)": 11.66, "r²SCAN-D4": 11.72, "B2GP-PLYP-D3(BJ)": 11.59, "CCSD(T)": 11.64}, {"member": "e⁻ + SnClBr2 → SnBr2⁺ + Cl + 2 e⁻", "ωB97M-V": 11.44, "PBE0-D3(BJ)": 11.39, "r²SCAN-D4": 11.47, "B2GP-PLYP-D3(BJ)": 11.33, "CCSD(T)": 11.4}, {"member": "e⁻ + NClBr2 → NBr2⁺ + Cl + 2 e⁻", "ωB97M-V": 11.23, "PBE0-D3(BJ)": 11.14, "r²SCAN-D4": 11.01, "B2GP-PLYP-D3(BJ)": 11.02, "CCSD(T)": 11.1}, {"member": "e⁻ + PClBr2 → PBr2⁺ + Cl + 2 e⁻", "ωB97M-V": 11.63, "PBE0-D3(BJ)": 11.67, "r²SCAN-D4": 11.64, "B2GP-PLYP-D3(BJ)": 11.53, "CCSD(T)": 11.56}, {"member": "e⁻ + AsClBr2 → AsBr2⁺ + Cl + 2 e⁻", "ωB97M-V": 11.5, "PBE0-D3(BJ)": 11.51, "r²SCAN-D4": 11.51, "B2GP-PLYP-D3(BJ)": 11.4, "CCSD(T)": 11.43}, {"member": "e⁻ + SbClBr2 → SbBr2⁺ + Cl + 2 e⁻", "ωB97M-V": 11.42, "PBE0-D3(BJ)": 11.39, "r²SCAN-D4": 11.41, "B2GP-PLYP-D3(BJ)": 11.3, "CCSD(T)": 11.35}], "agreement": {"margin": 0.05, "all methods": {"on_each_member's_sign": {"agree": 22, "disagree": 0}, "on_each_pair's_order": {"agree": 189, "disagree": 6, "too_close_to_tell": 36}}, "PBE0-D3(BJ) against ωB97M-V": {"on_each_member's_sign": {"agree": 22, "disagree": 0}, "on_each_pair's_order": {"agree": 202, "disagree": 1, "too_close_to_tell": 28}, "mean_difference": -0.0395, "mean_absolute_difference_as_percent_of_the_mean_size": 0.5, "mean_absolute_difference_in_changes_between_members_as_percent_of_their_mean_size": 13.9}, "r²SCAN-D4 against ωB97M-V": {"on_each_member's_sign": {"agree": 22, "disagree": 0}, "on_each_pair's_order": {"agree": 200, "disagree": 0, "too_close_to_tell": 31}, "mean_difference": 0.000455, "mean_absolute_difference_as_percent_of_the_mean_size": 0.5, "mean_absolute_difference_in_changes_between_members_as_percent_of_their_mean_size": 17.4}, "B2GP-PLYP-D3(BJ) against ωB97M-V": {"on_each_member's_sign": {"agree": 22, "disagree": 0}, "on_each_pair's_order": {"agree": 197, "disagree": 3, "too_close_to_tell": 31}, "mean_difference": -0.0827, "mean_absolute_difference_as_percent_of_the_mean_size": 0.9, "mean_absolute_difference_in_changes_between_members_as_percent_of_their_mean_size": 18.8}, "CCSD(T) against ωB97M-V": {"on_each_member's_sign": {"agree": 22, "disagree": 0}, "on_each_pair's_order": {"agree": 203, "disagree": 0, "too_close_to_tell": 28}, "mean_difference": -0.0327, "mean_absolute_difference_as_percent_of_the_mean_size": 0.4, "mean_absolute_difference_in_changes_between_members_as_percent_of_their_mean_size": 14.3}}}, {"quantity": "the threshold at 0 K of dissociative attachment, with the electron on what remains, in eV", "methods_and_checks": ["A threshold is the least energy that an electron has to bring for the parts at rest, with no barrier or resonance calculated, and a negative one means that the step gives out energy. Single points in PySCF, in a triple-zeta basis with diffuse functions (quadruple zeta for CCSD(T)), on ωB97X-D3(BJ) structures, with a shared spin–orbit shift and, unless the value is vertical, zero-point energy. A member may never have been made. Each ion has the lowest form that any start reached. Other isomers weren't searched for, and may lie lower. Thresholds of attachment aren't checked against measurements."], "members": [{"member": "e⁻ + TiClBr2 → TiBr2⁻ + Cl", "note": "The methods disagree on the spin of TiBr2⁻: in CCSD(T) the doublet, at the neutral's structure, is 0.09 eV below the relaxed quartet that is given, in electronic energy. The methods disagree on the spin of TiBr2⁻: the doublet is lower in ωB97M-V, by up to 0.08 eV. The relaxed TiBr2⁻ is taken as the quartet in every method.", "ωB97M-V": 2.9, "PBE0-D3(BJ)": 2.92, "r²SCAN-D4": 3.12, "B2GP-PLYP-D3(BJ)": 3.09, "CCSD(T)": 3.19}, {"member": "e⁻ + ZrClBr2 → ZrBr2⁻ + Cl", "note": "The methods disagree on the spin of ZrBr2⁻: the quartet is lower in PBE0-D3(BJ) and r²SCAN-D4, by up to 0.22 eV. The relaxed ZrBr2⁻ is taken as the doublet in every method.", "ωB97M-V": 3.6, "PBE0-D3(BJ)": 3.85, "r²SCAN-D4": 4.07, "B2GP-PLYP-D3(BJ)": 3.73, "CCSD(T)": 3.59}, {"member": "e⁻ + HfClBr2 → HfBr2⁻ + Cl", "ωB97M-V": 3.7, "PBE0-D3(BJ)": 3.88, "r²SCAN-D4": 4.1, "B2GP-PLYP-D3(BJ)": 3.77, "CCSD(T)": 3.66}, {"member": "e⁻ + TaClBr2 → TaBr2⁻ + Cl", "note": "The methods disagree on the spin of TaClBr2: the singlet is lower in ωB97M-V, by up to 0.02 eV. The relaxed TaClBr2 is taken as the triplet in every method. The methods disagree on the spin of TaBr2⁻: the singlet is lower in r²SCAN-D4, by up to 0.07 eV. The relaxed TaBr2⁻ is taken as the triplet in every method.", "ωB97M-V": 2.92, "PBE0-D3(BJ)": 3.21, "r²SCAN-D4": 3.43, "B2GP-PLYP-D3(BJ)": 3.04, "CCSD(T)": 2.89}, {"member": "e⁻ + MoClBr2 → MoBr2⁻ + Cl", "ωB97M-V": 1.3, "PBE0-D3(BJ)": 1.33, "r²SCAN-D4": 1.48, "B2GP-PLYP-D3(BJ)": 1.42, "CCSD(T)": 1.21}, {"member": "e⁻ + WClBr2 → WBr2⁻ + Cl", "note": "The quartet of WBr2⁻ lies too close to its sextet to be sure of its spin.", "ωB97M-V": 2.43, "PBE0-D3(BJ)": 2.37, "r²SCAN-D4": 2.5, "B2GP-PLYP-D3(BJ)": 2.54, "CCSD(T)": 2.27}, {"member": "e⁻ + RuClBr2 → RuBr2⁻ + Cl", "ωB97M-V": -0.51, "PBE0-D3(BJ)": -0.06, "r²SCAN-D4": 0.32, "B2GP-PLYP-D3(BJ)": -0.23, "CCSD(T)": -0.33}, {"member": "e⁻ + CoClBr2 → CoBr2⁻ + Cl", "ωB97M-V": -1.02, "PBE0-D3(BJ)": -0.54, "r²SCAN-D4": 0.0, "B2GP-PLYP-D3(BJ)": -1.12, "CCSD(T)": -0.72}, {"member": "e⁻ + RhClBr2 → RhBr2⁻ + Cl", "note": "The methods disagree on the spin of RhClBr2: the triplet is lower in PBE0-D3(BJ) and r²SCAN-D4, by up to 0.22 eV. The relaxed RhClBr2 is taken as the singlet in every method. The methods disagree on the spin of RhClBr2: the quintet is lower in r²SCAN-D4, by up to 0.05 eV. The relaxed RhClBr2 is taken as the singlet in every method.", "ωB97M-V": -1.45, "PBE0-D3(BJ)": -1.16, "r²SCAN-D4": -0.85, "B2GP-PLYP-D3(BJ)": -1.09, "CCSD(T)": -1.27}, {"member": "e⁻ + IrClBr2 → IrBr2⁻ + Cl", "ωB97M-V": -0.76, "PBE0-D3(BJ)": -0.4, "r²SCAN-D4": -0.16, "B2GP-PLYP-D3(BJ)": -0.54, "CCSD(T)": -0.68}, {"member": "e⁻ + BClBr2 → BBr2⁻ + Cl", "ωB97M-V": 3.43, "PBE0-D3(BJ)": 3.52, "r²SCAN-D4": 3.5, "B2GP-PLYP-D3(BJ)": 3.47, "CCSD(T)": 3.27}, {"member": "e⁻ + AlClBr2 → AlBr2⁻ + Cl", "ωB97M-V": 2.36, "PBE0-D3(BJ)": 2.37, "r²SCAN-D4": 2.55, "B2GP-PLYP-D3(BJ)": 2.41, "CCSD(T)": 2.4}, {"member": "e⁻ + GaClBr2 → GaBr2⁻ + Cl", "ωB97M-V": 0.87, "PBE0-D3(BJ)": 0.95, "r²SCAN-D4": 1.0, "B2GP-PLYP-D3(BJ)": 0.94, "CCSD(T)": 0.92}, {"member": "e⁻ + InClBr2 → InBr2⁻ + Cl", "ωB97M-V": 0.36, "PBE0-D3(BJ)": 0.35, "r²SCAN-D4": 0.38, "B2GP-PLYP-D3(BJ)": 0.23, "CCSD(T)": 0.28}, {"member": "e⁻ + CClBr2 → CBr2⁻ + Cl", "ωB97M-V": 1.09, "PBE0-D3(BJ)": 1.15, "r²SCAN-D4": 1.02, "B2GP-PLYP-D3(BJ)": 1.02, "CCSD(T)": 0.93}, {"member": "e⁻ + SiClBr2 → SiBr2⁻ + Cl", "ωB97M-V": 1.41, "PBE0-D3(BJ)": 1.46, "r²SCAN-D4": 1.55, "B2GP-PLYP-D3(BJ)": 1.43, "CCSD(T)": 1.35}, {"member": "e⁻ + GeClBr2 → GeBr2⁻ + Cl", "ωB97M-V": 0.39, "PBE0-D3(BJ)": 0.47, "r²SCAN-D4": 0.52, "B2GP-PLYP-D3(BJ)": 0.41, "CCSD(T)": 0.34}, {"member": "e⁻ + SnClBr2 → SnBr2⁻ + Cl", "ωB97M-V": 0.22, "PBE0-D3(BJ)": 0.28, "r²SCAN-D4": 0.34, "B2GP-PLYP-D3(BJ)": 0.16, "CCSD(T)": 0.15}, {"member": "e⁻ + NClBr2 → NBr2⁻ (as loosely held pieces) + Cl", "note": "NBr2⁻ has 1 stretched or broken N–Br bond (4.89 Å). Without the long bond, its pieces are NBr (Hirshfeld charge -0.16) and Br (Hirshfeld charge -0.83). So this value isn't comparable with an intact ion's.", "ωB97M-V": -0.67, "PBE0-D3(BJ)": -0.76, "r²SCAN-D4": -0.89, "B2GP-PLYP-D3(BJ)": -0.75, "CCSD(T)": -0.72}, {"member": "e⁻ + PClBr2 → PBr2⁻ + Cl", "ωB97M-V": 1.42, "PBE0-D3(BJ)": 1.49, "r²SCAN-D4": 1.55, "B2GP-PLYP-D3(BJ)": 1.38, "CCSD(T)": 1.28}, {"member": "e⁻ + AsClBr2 → AsBr2⁻ + Cl", "note": "The methods disagree on the spin of AsBr2⁻: the triplet is lower in PBE0-D3(BJ) and r²SCAN-D4, by up to 0.12 eV. The relaxed AsBr2⁻ is taken as the singlet in every method.", "ωB97M-V": 1.18, "PBE0-D3(BJ)": 1.31, "r²SCAN-D4": 1.37, "B2GP-PLYP-D3(BJ)": 1.21, "CCSD(T)": 1.11}, {"member": "e⁻ + SbClBr2 → SbBr2⁻ + Cl", "note": "The methods disagree on the spin of SbBr2⁻: the singlet is lower in ωB97M-V, by up to 0.03 eV. The relaxed SbBr2⁻ is taken as the triplet in every method.", "ωB97M-V": 1.31, "PBE0-D3(BJ)": 1.31, "r²SCAN-D4": 1.32, "B2GP-PLYP-D3(BJ)": 1.3, "CCSD(T)": 1.28}], "agreement": {"margin": 0.05, "all methods": {"on_each_member's_sign": {"agree": 20, "disagree": 1, "too_close_to_tell": 1}, "on_each_pair's_order": {"agree": 212, "disagree": 6, "too_close_to_tell": 13}}, "PBE0-D3(BJ) against ωB97M-V": {"on_each_member's_sign": {"agree": 22, "disagree": 0}, "on_each_pair's_order": {"agree": 221, "disagree": 2, "too_close_to_tell": 8}, "mean_difference": 0.128, "mean_absolute_difference_as_percent_of_the_mean_size": 8.9, "mean_absolute_difference_in_changes_between_members_as_percent_of_their_mean_size": 9.7}, "r²SCAN-D4 against ωB97M-V": {"on_each_member's_sign": {"agree": 20, "disagree": 1, "too_close_to_tell": 1}, "on_each_pair's_order": {"agree": 217, "disagree": 3, "too_close_to_tell": 11}, "mean_difference": 0.261, "mean_absolute_difference_as_percent_of_the_mean_size": 17.9, "mean_absolute_difference_in_changes_between_members_as_percent_of_their_mean_size": 18.1}, "B2GP-PLYP-D3(BJ) against ωB97M-V": {"on_each_member's_sign": {"agree": 22, "disagree": 0}, "on_each_pair's_order": {"agree": 222, "disagree": 1, "too_close_to_tell": 8}, "mean_difference": 0.0609, "mean_absolute_difference_as_percent_of_the_mean_size": 6.6, "mean_absolute_difference_in_changes_between_members_as_percent_of_their_mean_size": 7.9}, "CCSD(T) against ωB97M-V": {"on_each_member's_sign": {"agree": 22, "disagree": 0}, "on_each_pair's_order": {"agree": 221, "disagree": 1, "too_close_to_tell": 9}, "mean_difference": -0.00364, "mean_absolute_difference_as_percent_of_the_mean_size": 6.6, "mean_absolute_difference_in_changes_between_members_as_percent_of_their_mean_size": 8.1}}}]}